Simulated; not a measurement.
{"material": "amorphous SiO₂/largely crystalline HfO₂ with an oxide layer of 50% Lu and 50% Mg", "family": "dipole layers between amorphous silica and largely crystalline hafnia", "design": {"dopant": "Mg", "codopant": "Lu", "share": 50}, "added_cations_1e14_per_cm2": {"Lu": 3.63, "Mg": 3.63}, "method": "Learned potentials made this structure. NEP89 quenched the two films, and PET-MAD relaxed them, and then, with every mass set to 25 u, melted the middle of the stack at 5000 K, held it at 3200 K for 4.5 ps, cooled it to 1400 K in 9 ps and then to 100 K, and relaxed it. r²SCAN at 500 eV (PAW, Γ point, dipole correction) then relaxed it for up to 12 steps, towards 0.12 eV/Å. Atoms tagged 0 stayed where the potentials put them, and those tagged 2 moved as one body. The undoped stacks' and crystalline oxides' values were calculated beforehand in the DFT code, with the same PAW files. A threshold shift is the vacuum step of a blank, which is the same stack with a layer of HfO₂, less this stack's.", "check_against_measurements": "This method missed its check: for six elements, differences between mean shifts were 0.32 V off, where 0.25 was allowed and predicting no change gives 0.44. That supports a large change's direction, and not its size. The other quantities are unchecked. No measured shift was compared for Lu.", "limits": "There is no silicon channel, gate metal or fixed charge, and the layer was put at the interface by hand. The potentials have no explicit long-range electrostatics. PET-MAD's energies favour large dipoles more than r²SCAN's do, so it probably exaggerates differences between layers. The slab's free faces can set its gap. The melt's height is fixed by an assumed volume for each oxide, which the added thickness mostly repeats.", "note": "This is one small glass. Its step scatters from glass to glass by 0.6 to 1.2 V, depending on the layer, so only the mean of many is a prediction. A state's shares are as the DFT code divides it among the atoms, and another division would give other shares.", "zero_of_the_shifts": "The blank only adds HfO₂ to HfO₂, which should shift nothing, yet its vacuum step lies 0.26 ± 0.05 V from that of the stack with no layer, for an unknown cause. So the zero of these shifts is unsure by about that much, and those from the blank were mostly more negative than the measured ones.", "threshold_shift_of_all_cells_V": {"mean": -0.289, "standard_error": 0.077, "cells": 128, "mean_from_the_stack_with_no_layer": -0.025}, "r2SCAN": {"vacuum_step_hafnia_less_silica_eV": 0.481, "slab_gap_eV": 3.544, "highest_filled_state_shares": {"O": 0.95, "Si": 0.0, "Hf": 0.04, "Mg": 0.0, "Lu": 0.0}, "lowest_empty_state_shares": {"O": 0.68, "Si": 0.22, "Hf": 0.01, "Mg": 0.02, "Lu": 0.07}, "threshold_shift_V": -2.107, "largest_force_left_eV_per_angstrom": 0.109, "dopants": {"Lu": {"effective_coordination_number": 4.33, "oxygen_bond_angstrom": 2.149, "share_of_its_oxygens_on_Si": 0.31, "share_of_its_oxygens_on_Hf": 0.69}, "Mg": {"effective_coordination_number": 4.28, "oxygen_bond_angstrom": 2.003, "share_of_its_oxygens_on_Si": 0.38, "share_of_its_oxygens_on_Hf": 0.69}}, "Si_O_Si_bridges": 41, "oxygens_on_one_Si": 14, "O_O_bonds": 0}, "structure_from_the_learned_potentials": {"cell_angstrom": [10.5, 10.5, 29.0], "elements": "O Si O O O O O O O O O O O Si Si Si O O Si Si O O O O Si Si O Si Si O Si O Si O O O O Si O Si Si O O O Si O O O O O Si O O O O O O O Si O Si O Si O O Si Si Si Si O O O O Hf O O O Hf O O O Hf O O Hf O O Hf Hf O O Hf O O O O Hf O O O O Hf Hf O Hf O Hf Hf O Hf O O O Hf O O Hf O O Hf O O O Hf Hf O Hf O O O O Hf Hf O O Hf O O O O O Hf O O O O Mg Lu Lu Lu O Mg O Mg O Mg O Lu O O O O", "tags": "100110001110111100110010000011100110110001111101011010011110000111001100121121222111221122211111122121222221211212221121221121112212211221112221111111111111111111", "positions_angstrom": [[6.422, 1.647, 14.976], [8.002, 7.991, 6.284], [7.133, 3.147, 7.655], [7.89, 6.577, 9.785], [8.828, 4.34, 12.621], [8.863, 3.274, 5.747], [6.727, 7.056, 5.897], [1.797, 2.548, 8.734], [0.535, 5.592, 12.4], [2.251, 7.658, 12.723], [2.838, 5.482, 11.288], [3.029, 1.208, 6.82], [9.822, 10.352, 12.363], [4.164, 5.601, 14.942], [9.636, 4.074, 16.581], [2.079, 5.99, 12.61], [7.755, 9.486, 5.622], [6.931, 1.698, 5.398], [5.346, 2.81, 10.952], [2.399, 8.717, 11.491], [6.109, 5.636, 8.03], [7.339, 0.576, 7.758], [10.488, 3.519, 10.542], [2.779, 5.827, 8.636], [5.842, 5.8, 6.443], [6.678, 1.872, 8.525], [9.803, 2.257, 8.203], [6.895, 0.259, 6.2], [4.696, 8.977, 9.672], [0.809, 3.042, 12.915], [10.315, 4.068, 12.145], [10.271, 7.116, 8.415], [10.006, 3.238, 6.884], [1.008, 8.998, 10.818], [4.504, 1.604, 11.829], [5.298, 10.439, 6.202], [5.185, 5.917, 10.341], [4.636, 10.489, 12.176], [10.113, 4.796, 7.33], [2.876, 5.554, 7.036], [8.895, 7.682, 9.073], [6.632, 2.191, 10.115], [5.942, 3.611, 12.169], [5.348, 9.869, 10.871], [9.329, 9.839, 13.852], [9.593, 4.648, 18.102], [8.03, 8.326, 7.869], [4.213, 3.628, 10.06], [1.516, 6.285, 6.451], [7.554, 7.651, 16.046], [10.195, 9.945, 10.842], [4.183, 9.732, 8.368], [5.254, 1.742, 17.46], [0.881, 2.665, 6.235], [4.234, 6.1, 6.312], [9.146, 8.956, 10.084], [5.075, 9.969, 13.62], [3.456, 8.207, 10.392], [3.726, 5.214, 9.977], [3.01, 3.944, 6.842], [10.464, 6.344, 6.991], [6.355, 4.455, 5.628], [4.367, 0.51, 7.405], [10.082, 5.448, 15.728], [0.152, 0.85, 10.155], [6.313, 6.517, 9.351], [2.219, 2.569, 7.154], [7.271, 3.165, 6.042], [0.316, 2.333, 9.482], [5.836, 8.027, 9.127], [9.401, 7.14, 5.985], [5.075, 1.674, 8.308], [0.406, 2.039, 19.989], [9.142, 10.105, 23.174], [9.674, 1.397, 17.49], [3.599, 9.561, 16.332], [5.642, 8.641, 21.781], [8.929, 6.055, 19.355], [2.142, 0.864, 21.594], [2.143, 3.39, 21.782], [7.393, 0.898, 23.55], [7.174, 8.594, 17.873], [7.324, 7.529, 19.866], [2.185, 7.224, 17.751], [7.391, 7.523, 22.07], [3.891, 6.149, 23.542], [3.573, 4.859, 16.269], [0.807, 1.183, 16.394], [2.143, 10.106, 23.175], [3.894, 8.957, 23.602], [9.14, 0.859, 21.591], [5.728, 1.051, 19.368], [1.815, 4.48, 18.272], [1.587, 0.383, 14.609], [7.243, 4.994, 19.277], [10.074, 9.854, 19.537], [4.788, 0.673, 15.796], [3.893, 0.899, 23.545], [2.143, 8.639, 21.783], [3.957, 1.965, 19.843], [5.643, 6.115, 21.589], [2.313, 5.945, 19.427], [3.892, 2.274, 22.075], [9.142, 3.384, 21.786], [5.642, 4.858, 23.171], [7.389, 3.709, 23.6], [3.891, 7.525, 22.072], [7.902, 1.246, 16.27], [7.391, 8.957, 23.597], [6.259, 8.289, 14.597], [5.357, 9.671, 18.918], [0.394, 3.706, 23.6], [7.409, 1.994, 19.965], [5.643, 10.108, 23.174], [9.144, 8.636, 21.783], [0.39, 6.147, 23.551], [9.243, 1.106, 19.459], [3.846, 7.362, 19.933], [9.146, 6.108, 21.59], [3.78, 8.611, 18.192], [2.137, 6.113, 21.592], [3.893, 3.708, 23.6], [2.281, 9.574, 19.045], [0.511, 8.577, 18.462], [0.392, 7.519, 22.076], [4.475, 7.209, 14.929], [5.677, 6.103, 19.487], [7.621, 0.153, 18.137], [0.393, 8.956, 23.602], [7.392, 6.15, 23.542], [3.795, 2.01, 14.585], [2.142, 4.857, 23.174], [7.391, 2.271, 22.076], [2.312, 1.554, 17.563], [4.128, 4.846, 19.354], [0.393, 2.271, 22.075], [5.642, 3.391, 21.78], [9.109, 7.662, 18.071], [5.52, 7.331, 17.856], [0.453, 6.944, 19.855], [5.645, 0.865, 21.593], [9.142, 4.856, 23.174], [0.39, 0.896, 23.546], [7.855, 9.255, 13.738], [6.335, 9.805, 16.13], [10.327, 8.571, 14.262], [2.087, 0.974, 19.585], [2.277, 1.688, 13.187], [3.581, 3.29, 17.982], [9.002, 6.916, 14.688], [0.713, 9.541, 16.704], [7.016, 5.002, 12.947], [0.505, 3.211, 16.141], [5.417, 2.945, 13.973], [7.199, 6.789, 13.586], [1.582, 4.935, 16.341], [2.978, 10.144, 12.11], [1.916, 8.894, 15.129], [5.413, 4.805, 14.354], [9.323, 0.524, 14.997], [8.311, 3.234, 16.182], [2.706, 5.481, 14.015]]}, "structure_after_r2SCAN": {"cell_angstrom": [10.5, 10.5, 29.0], "elements": "O Si O O O O O O O O O O O Si Si Si O O Si Si O O O O Si Si O Si Si O Si O Si O O O O Si O Si Si O O O Si O O O O O Si O O O O O O O Si O Si O Si O O Si Si Si Si O O O O Hf O O O Hf O O O Hf O O Hf O O Hf Hf O O Hf O O O O Hf O O O O Hf Hf O Hf O Hf Hf O Hf O O O Hf O O Hf O O Hf O O O Hf Hf O Hf O O O O Hf Hf O O Hf O O O O O Hf O O O O Mg Lu Lu Lu O Mg O Mg O Mg O Lu O O O O", "tags": "100110001110111100110010000011100110110001111101011010011110000111001100121121222111221122211111122121222221211212221121221121112212211221112221111111111111111111", "positions_angstrom": [[6.505, 1.554, 14.744], [8.002, 7.991, 6.284], [7.133, 3.147, 7.655], [7.899, 6.57, 9.776], [8.86, 4.433, 12.617], [8.863, 3.274, 5.747], [6.727, 7.056, 5.897], [1.797, 2.548, 8.734], [0.549, 5.615, 12.34], [2.272, 7.627, 12.632], [2.846, 5.406, 11.246], [3.029, 1.208, 6.82], [9.926, 10.41, 12.253], [4.268, 5.607, 14.822], [9.757, 4.039, 16.266], [2.106, 5.964, 12.557], [7.755, 9.486, 5.622], [6.931, 1.698, 5.398], [5.333, 2.776, 10.877], [2.42, 8.679, 11.4], [6.109, 5.636, 8.03], [7.339, 0.576, 7.758], [10.45, 3.514, 10.511], [2.779, 5.827, 8.636], [5.842, 5.8, 6.443], [6.678, 1.872, 8.525], [9.803, 2.257, 8.203], [6.895, 0.259, 6.2], [4.719, 8.931, 9.628], [0.847, 3.068, 12.839], [10.332, 4.083, 12.114], [10.271, 7.116, 8.415], [10.006, 3.238, 6.884], [1.04, 8.95, 10.697], [4.456, 1.559, 11.638], [5.298, 10.439, 6.202], [5.196, 5.921, 10.347], [4.654, 10.471, 12.055], [10.113, 4.796, 7.33], [2.876, 5.554, 7.036], [8.895, 7.682, 9.073], [6.666, 2.169, 10.102], [5.919, 3.556, 12.1], [5.408, 9.823, 10.79], [9.347, 9.805, 13.677], [9.721, 4.638, 17.776], [8.03, 8.326, 7.869], [4.256, 3.633, 9.957], [1.516, 6.285, 6.451], [7.712, 7.564, 15.673], [10.252, 9.933, 10.762], [4.183, 9.732, 8.368], [5.409, 1.677, 17.203], [0.881, 2.665, 6.235], [4.234, 6.1, 6.312], [9.154, 8.959, 10.059], [5.093, 9.965, 13.489], [3.493, 8.136, 10.331], [3.748, 5.205, 9.945], [3.01, 3.944, 6.842], [10.464, 6.344, 6.991], [6.355, 4.455, 5.628], [4.367, 0.51, 7.405], [10.203, 5.409, 15.411], [0.229, 0.818, 10.055], [6.325, 6.507, 9.352], [2.219, 2.569, 7.154], [7.271, 3.165, 6.042], [0.321, 2.329, 9.472], [5.833, 7.991, 9.03], [9.401, 7.14, 5.985], [5.075, 1.674, 8.308], [0.504, 1.952, 19.696], [9.232, 10.004, 22.88], [9.722, 1.45, 17.253], [3.652, 9.492, 16.076], [5.732, 8.54, 21.487], [9.029, 5.986, 19.064], [2.232, 0.763, 21.3], [2.233, 3.288, 21.488], [7.483, 0.797, 23.256], [7.284, 8.485, 17.548], [7.408, 7.432, 19.567], [2.248, 7.092, 17.392], [7.482, 7.422, 21.776], [3.981, 6.048, 23.248], [3.722, 4.829, 16.129], [0.859, 1.159, 16.177], [2.233, 10.005, 22.881], [3.984, 8.856, 23.308], [9.23, 0.757, 21.297], [5.822, 0.93, 19.111], [1.907, 4.358, 18.065], [1.627, 0.344, 14.384], [7.358, 4.907, 18.963], [10.235, 9.789, 19.269], [4.862, 0.573, 15.583], [3.983, 0.798, 23.251], [2.233, 8.538, 21.489], [4.05, 1.848, 19.558], [5.733, 6.014, 21.295], [2.409, 5.845, 19.169], [3.982, 2.173, 21.781], [9.232, 3.283, 21.492], [5.733, 4.757, 22.877], [7.479, 3.607, 23.306], [3.981, 7.424, 21.778], [7.956, 1.235, 16.083], [7.481, 8.856, 23.303], [6.37, 8.246, 14.33], [5.439, 9.569, 18.6], [0.484, 3.604, 23.306], [7.494, 1.896, 19.673], [5.733, 10.006, 22.88], [9.234, 8.535, 21.488], [0.48, 6.046, 23.256], [9.34, 1.011, 19.2], [3.946, 7.261, 19.621], [9.236, 6.007, 21.296], [3.892, 8.48, 17.893], [2.227, 6.012, 21.298], [3.983, 3.607, 23.306], [2.398, 9.439, 18.748], [0.604, 8.492, 18.187], [0.482, 7.418, 21.782], [4.544, 7.205, 14.715], [5.787, 5.998, 19.195], [7.752, 0.018, 17.885], [0.483, 8.854, 23.308], [7.482, 6.048, 23.248], [3.867, 1.993, 14.434], [2.232, 4.756, 22.88], [7.481, 2.17, 21.782], [2.41, 1.45, 17.298], [4.23, 4.75, 19.105], [0.483, 2.17, 21.78], [5.732, 3.29, 21.486], [9.205, 7.599, 17.79], [5.638, 7.21, 17.534], [0.552, 6.862, 19.57], [5.735, 0.764, 21.299], [9.233, 4.755, 22.88], [0.48, 0.795, 23.252], [7.862, 9.31, 13.412], [6.405, 9.7, 15.898], [10.33, 8.512, 14.024], [2.177, 0.838, 19.307], [2.341, 1.702, 13.053], [3.677, 3.188, 17.75], [9.098, 6.739, 14.228], [0.754, 9.521, 16.47], [6.98, 4.993, 12.775], [0.645, 3.19, 15.875], [5.502, 2.956, 13.95], [7.216, 6.814, 13.191], [1.695, 4.996, 16.186], [3.008, 10.102, 11.982], [1.949, 8.838, 14.932], [5.528, 4.829, 14.228], [9.364, 0.449, 14.843], [8.422, 3.218, 15.85], [2.769, 5.451, 13.931]]}, "run_times": ["melt and quench of 2 cells with the learned potential PET-MAD, 64 runs (162 atoms): 2,270 to 4,951 s each on 4 vCPUs (AMD EPYC, Intel Xeon).", "r²SCAN relaxation, 128 runs (162 atoms): 87 to 965 s each on 16 vCPUs (AMD EPYC, Intel Xeon).", "HSE06 single point, 4 runs (162 atoms): 624 to 1,263 s each on 16 vCPUs (AMD EPYC, Intel Xeon)."]}